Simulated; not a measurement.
{"fragment": "MoOCl4", "formula": "MoOCl4", "covered_by": "Mo*, 24 in the cell, or 17.7 a nm²", "face": "Mo₃Si(110)", "about": "Part of a network of reactions for the thermal atomic layer deposition of Mo3Si on itself. The slab was cut from the crystal at rev-vdW-DF2's lattice (a = 4.891 Å), and is 6.7 Å thick, with its lowest 44% of atoms held and Si outermost. In rev-vdW-DF2 it had the lowest surface energy of 15 endings of 5 low-index faces that aren't polar, each in its smallest cell, at chemical potentials midway between those of the film's equilibria with its two neighbouring solids. In rev-vdW-DF2's tests of this slab with Cl, CO and an adatom, a finer k-mesh than the energies' moved an energy of adsorption by up to 0.008 eV (0.5%), a wider cell (where the site was the same) by 0.005 eV (0.3%), and more held layers by 0.05 eV (3.1%), where the percentages are of those energies' mean size.", "method": "Plane-wave PAW DFT in our DFT code. rev-vdW-DF2 made the structures and vibrations, from starts that learned potentials proposed, and r²SCAN+rVV10, optB88-vdW and RPBE are single points on those structures. optB88-vdW is close kin to rev-vdW-DF2, so their agreement shows little. RPBE has no dispersion, so it binds large fragments too weakly, to the slab and to each other. A star marks what is adsorbed. Energies are electronic, with no zero-point energy unless they say so. PET-MAD ran with D3 dispersion. The slab is Mo48Si24, with its lowest 32 atoms held, in a cell of 1.35 nm² by 27.5 Å, with a dipole correction. Its k-mesh is 2×2 shifted for structures and 3×3 shifted for energies, which are extrapolated from a Gaussian smearing of 0.2 eV. Each energy had a search for lower electronic states. rev-vdW-DF2's also tested for a magnet, and the other methods have spin only where it found one. In a bond or a structure the slab's atoms are marked (s) and the layer's (l), and z is from the slab's highest atom under the layer alone. Atoms count as bonded within 1.22 times the sum of their covalent radii plus 0.1 Å, and hollows of different stacking aren't told apart. Wavenumbers are with the slab held still, so by the reduced mass the stretch of a bond to one of its atoms is too low, by up to about half where that atom is much the lighter. The layer is held still too, so the stretch of a heavy atom's bond to one of its light atoms can be several times too low. The layer serves as the surface. Its atoms stay near their places in the lowest arrangement found in which all touch the slab, and none of the slab's moves by over about 1.8 Å. Each energy is taken against that layer alone. Whatever the equation names is added to the whole layer. Whether such a layer would form, or last at a process's temperature, isn't tested here.", "the_layer_alone_in_rev-vdW-DF2": {"copies_by_their_bonds": {"Mo to 3 Mo and 3 Si": 8, "Mo to 2 Mo and 2 Si": 8, "Mo to 1 Si": 8}, "contacts_of_bonding_length_between_copies": {"Mo–Mo": 80}}, "known_errors": ["Against 9 binding energies of H, O and small molecules on Ru, Rh and Ir, derived from measurements, the mean absolute error was 0.33 eV (29% of the mean size) in rev-vdW-DF2, 0.49 (43%) in r²SCAN+rVV10, 0.33 (29%) in optB88-vdW and 0.29 (25%) in RPBE. In rev-vdW-DF2, all of them were too strong. RPBE's error is mostly that of NH₃ and two alkanes, which it binds too weakly or not at all. In rev-vdW-DF2, 7 differences between them of over 0.2 eV (0.61 on average) were 25% off, and 100% had the right sign. So rev-vdW-DF2 missed our pass mark (0.2 eV and 25%, with differences under 50% off and 85% right in sign). Trends between faces are barely tested. No measured case had a halogen, a precursor or a large ligand, or was on Mo or a compound.", "In all 26 whole reactions that were checked against tabulated enthalpies (of metal halides, carbonyls and RuO₄), all four methods put the way from the gaseous precursor to the film too far uphill, by a mean 1.6 to 1.9 eV a molecule (47% to 57% of the mean size). Their spread doesn't show this error, and how it's shared among the steps is unknown.", "That check is of clean faces. Among spectators only two values were checked, water's binding among O on Ru and CO's barrier to burning among O on Rh (with 0.44 of a layer, against the measured 0.5), and the mean absolute error was 0.18 eV (20% of the mean size) in rev-vdW-DF2, 0.33 (37%) in r²SCAN+rVV10, 0.18 (21%) in optB88-vdW and 0.27 (30%) in RPBE. These are too few for a pass.", "A lower arrangement may exist. A fragment that is no step's reactant has seldom had such a start.", "Of 161 random states and tops on covered faces, a search twice as long from another seed found one lower by over 0.1 eV for 29 (18%), by 1.12 eV at most, and only a higher one for 25. It found one for 1 of the 2 that had none.", "In 14 random cases with no spin in the narrower cells, VASP's r²SCAN+rVV10 gave the saddles' heights over their two ends within 0.008 eV of this program's on average (1.0% of their mean size), and 0.04 eV at worst."], "search": "The learned potential PET-MAD relaxed 112 starts, and then 96 changes to the lowest. The starts brought the free molecule down onto the layer, and as that could bond its centre to the surface, 72 more were docked. Another learned potential relaxed the lowest again, with more starts. DFT relaxed 3 of the proposed structures.", "reaction": "MoOCl4(g) → MoOCl4*", "its_energy_eV": {"covered": {"rev-vdW-DF2": -7.89, "r²SCAN+rVV10": -8.69, "optB88-vdW": -7.82, "RPBE": -5.83, "range": "2.86 eV, 38% of their mean size (0.87 eV without RPBE)", "signs": "agree"}, "clean": {"rev-vdW-DF2": -3.48, "r²SCAN+rVV10": -3.67, "optB88-vdW": -3.5, "RPBE": -1.64}}, "rise_from_the_clean_face_eV": {"rev-vdW-DF2": -4.41, "r²SCAN+rVV10": -5.02, "optB88-vdW": -4.32, "RPBE": -4.2, "range": "0.82 eV, 18% of their mean size (0.70 eV without RPBE)", "signs": "agree"}, "in_rev-vdW-DF2": {"bonded": "Mo to 6 Mo; Cl to 2 Mo (×2); Cl to 1 Mo; O to 3 Mo", "bonded_on_the_clean_face": "Mo to 2 Mo and 1 Si; Cl to 1 Mo (×2); Cl to 1 Si; O to 1 Mo and 1 Si", "bonds_to_the_slab_Å": {"Mo1–Mo(l)": [2.75, 2.86, 2.97, 3.02, 3.06, 3.35], "Cl2–Mo(l)": [2.48, 2.51], "Cl3–Mo(l)": [2.37], "Cl5–Mo(l)": [2.46, 2.54], "O6–Mo(l)": [2.04, 2.04, 2.28]}, "own_bonds_Å": {"Mo1–Cl2": 2.58, "Mo1–Cl3": 2.5, "Mo1–Cl4": 2.38, "Mo1–Cl5": 2.54, "Mo1–O6": 2.22}, "bader_charge_e": -2.22, "bader_charges_e": {"Mo1": 1.06, "Cl2": -0.57, "Cl3": -0.55, "Cl4": -0.54, "Cl5": -0.56, "O6": -1.06}, "work_function_eV": {"the_layer_alone": 4.19, "with_it": 5.06}, "wavenumbers_cm-1": "58 78 97 122 144 149 158 169 186 218 223 250 259 263 296 326 415 491", "structure_Å": "Mo1 0.00 0.00 3.84; Cl2 2.29 1.16 4.07; Cl3 1.14 -1.96 4.91; Cl4 -0.23 0.83 6.06; Cl5 -2.15 -1.18 4.52; O6 -1.10 1.85 3.31; Mo(l) 1.64 -2.21 2.60; Mo(l) 0.02 1.78 1.61; Mo(l) -1.70 -2.59 2.55; Mo(l) -2.41 0.45 2.60; Mo(l) -0.51 -1.11 1.03; Mo(l) 2.05 0.32 1.71; Mo(l) 2.22 3.14 2.57; Mo(l) -2.05 3.15 1.70"}, "doubts": ["Some of these results are doubtful; see the notes after them."], "notes_on_the_results": {"doubts": ["In rev-vdW-DF2 1 of 3 starts of MoOCl4* didn't stay as they were. The lowest of those became MoOCl2* + 2 Cl*, 1.47 eV below the given state, which may be short-lived.", "On PET-MAD 104 of 112 starts of MoOCl4* broke up, so it may split as it lands. Its state is only the lowest that stayed whole."]}, "run_times": ["a search for a fragment's layers with the learned potential PET-MAD (100 atoms): 3,486 s on 16 vCPUs (AMD EPYC).", "anneals by molecular dynamics, and relaxations with a learned potential, and not DFT (96 atoms): 92 s on one shared H100.", "relaxations with a learned potential, and not DFT, 2 runs (96 to 102 atoms): 1 to 33 s each on one shared H100.", "rev-vdW-DF2 relaxation of a slab in our DFT code, 8 runs (96 to 102 atoms): 179 to 1,175 s each on 16 vCPUs (AMD EPYC, Intel Xeon).", "rev-vdW-DF2 single point on a slab in our DFT code, with a search for lower electronic states, 4 runs (96 to 102 atoms): 47 to 849 s each on 16 vCPUs (AMD EPYC, Intel Xeon).", "a search for a fragment's poses with the learned potential PET-MAD (102 atoms): 2,111 s on 16 vCPUs (Intel Xeon).", "r²SCAN+rVV10 single point on a slab in our DFT code, with a search for lower electronic states, 2 runs (96 to 102 atoms): 383 to 738 s each on 16 vCPUs (Intel Xeon).", "optB88-vdW single point on a slab in our DFT code, with a search for lower electronic states, 2 runs (96 to 102 atoms): 114 to 167 s each on 16 vCPUs (Intel Xeon).", "RPBE single point on a slab in our DFT code, with a search for lower electronic states, 2 runs (96 to 102 atoms): 61 to 67 s each on 16 vCPUs (AMD EPYC).", "rev-vdW-DF2 force constants of an adsorbate by finite differences in our DFT code (102 atoms): 966 s on 16 vCPUs (Intel Xeon)."]}